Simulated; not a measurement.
{"formula": "K3CeTm3S8", "space_group": "R-3m", "property": "band gap", "method": {"name": "HSE06, without phonons or spin–orbit coupling", "program": "our DFT code", "known_error": "In our three tests on gaps that end in an empty f level, HSE06 without spin–orbit coupling lay 0 to 1.1 eV above the measured optical gap."}, "notes": ["Real 4f levels can lie within the gap, and absorb light below it.", "Coordinates of k are in the reciprocal axes of the conventional cell.", "The remaining notes are on the crystal's structure and ground state.", "Tm is calculated as trivalent, with its 4f electrons held in the core, so their moment and levels are left out. Its PAW file is pslibrary's, regenerated with an added f projector that was set by agreement with VASP.", "r²SCAN leaves the 4f electron of trivalent Ce at the Fermi level, which can make an insulator a metal. A partly filled 4f shell has several states in r²SCAN, and a calculation can end in one that is up to 0.1 eV per atom above the lowest. Tm's empty 4f level may really lie below the conduction band, and narrow the gap."], "caution": "The crystal's structure or ground state is in some doubt; see the notes after the results.", "structure": {"cell": {"a": 7.919, "c": 21.996}, "sites": [["K", "9d", 0.5, 0, 0.5], ["Ce", "3a", 0, 0, 0], ["Tm", "9e", 0.5, 0, 0], ["S", "6c", 0, 0, 0.2668], ["S", "18h", 0.1654, 0.8346, 0.6004]], "relaxed_in": "r²SCAN+rVV10", "starting_structure": "a calculated one from the Alexandria database"}, "values": {"band_gap_eV": 2.52, "gap_type": "indirect", "valence_top_at": "Γ", "conduction_bottom_at": "zone-boundary point k = (0, 0, 1.5)", "least_direct_gap_eV": 2.58, "least_direct_gap_at": "zone-boundary point k = (0, 0, 1.5)"}, "ground_state": {"method": "r²SCAN+rVV10", "program": "our DFT code", "energy_above_hull_meV_per_atom": 31, "band_gap_eV": 1.45, "magnetic_order_without_the_4f_moments_of_Tm": "none"}, "notes_on_the_results": {"notes": ["The remaining notes are on the crystal's structure and ground state.", "Its Ce comes out tetravalent, with no moment, which is doubtful in a compound without N, O, F or Cl: in our tests Ce was trivalent in all 30 such compounds that had a gap and a measured structure, though most of their formulas ask for that. So the real crystal, if it exists, may have moments on Ce, and then a narrower gap or none, whatever the method's usual error."]}, "run_times": {"this_property": ["Our DFT code, HSE06 single point with band energies (15 atoms, 50 k-points, bands at 3 k-points): 2.6 min on 16 vCPUs (Intel Xeon)."]}}